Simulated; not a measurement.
{"material": "amorphous Al₈₉Hf₁₁ oxide", "family": "amorphous high-κ oxides", "design": {"base": "Al", "second": "Hf", "second_percent": 11, "third": null, "third_percent": 0, "fourth": null, "fourth_percent": 0, "nitrogen": 0}, "nominal_atomic_percent": {"Al": 34.83, "Hf": 4.31, "O": 60.86}, "method": "The learned potential PET-MAD-S 1.6 cooled 6 melts of about 98 atoms (starting temperature 3200 to 3600 K) at 70 to 79 K/ps, with its pressure corrected to DFT's, to 45% of their starting temperature, and then to 300 K in a few ps. r²SCAN+rVV10 then relaxed each glass's atoms and volume at 0 K. Springs kept the hot anions from pairing. So fast a quench leaves more disorder than a real glass has, and the composition may really crystallise or unmix. VASP then calculated the cells in r²SCAN+rVV10 at one k-point, without spin. A cell counts as relaxed if no force is over 0.15 eV/Å. A learned potential proposes how the ions follow a strain or a field, and directions in which it slides are pinned. That can leave one cell's modulus a fifth too high. The moduli are Voigt's averages, an upper bound. Neighbours are counted within 1.32 times the cation's usual distance to its three nearest anions, and their means are over the cations. The mean bond length averages each kind of bond's median. The formation energy is from the elements' crystals and molecules, whose runs had their own cutoff and k-meshes, with no correction. The electrons' responses are plain r²SCAN's. The spectrum is of independent electrons on a finer mesh, with the empty bands raised by HSE06's shift. Tauc's line is fitted where α is 30,000 to 200,000 per cm, and no gap is given where it ends well below the cells' lowest transitions. The index is at 633 nm, from ε∞ in a finite field, with that spectrum's dispersion.", "check_against_measurements": {"summary": "Against measurements on dense films and bulk glasses of oxides and oxynitrides, this method's mean error, and its root-mean-square error in a change, were: density 1% low and 5% (45 cases); Young's modulus 18% low and 21% (29 cases); index 1% high and 3% (34 cases); dielectric constant κ 3% low and 37% (76 cases); Tauc gap 13% low and 23% (31 cases, and 1 with no value). Over amorphous materials of all sorts, they were 1% high and 2% for 50 bond lengths, and 1% high and 13% for 53 coordination numbers. No formation energy or thermal conductivity was compared.", "properties": {"density": {"bar": "met", "least_change_taken_as_resolved": "12%"}, "Young's modulus": {"bar": "missed, with an error in a change of 21% (23% among films), against a bar of 11% and 64% for predicting no change", "least_change_taken_as_resolved": "26%"}, "refractive index": {"bar": "missed, with an error in a change of 4.1% among films, against a bar of 3.5% and 19% for predicting no change", "least_change_taken_as_resolved": "7%"}, "dielectric constant κ": {"bar": "missed, with an error in a change of 37% (45% among films), against a bar of 15% and 90% for predicting no change", "least_change_taken_as_resolved": "57%"}, "Tauc gap": {"bar": "missed, with an error in a change of 23%, against a bar of 9% and 39% for predicting no change", "least_change_taken_as_resolved": "26%"}, "mean bond length": {"bar": "missed, with an error in a change of 2.7% among films, against a bar of 2% and 22% for predicting no change", "least_change_taken_as_resolved": "4%"}, "mean coordination number": {"bar": "missed, with an error in a change of 13% (15% among films), against a bar of 10% and 69% for predicting no change", "least_change_taken_as_resolved": "17%"}}}, "density_g_per_cm3": {"mean": 4.035, "standard_error": 0.043, "cells": 6}, "youngs_modulus_gpa": {"mean": 160.052, "standard_error": 8.841, "cells": 6}, "refractive_index": {"mean": 1.724, "standard_error": 0.007, "cells": 4}, "static_dielectric_constant": {"mean": 9.065, "standard_error": 0.052, "cells": 4}, "tauc_gap_ev": {"mean": 5.975, "standard_error": 0.02, "cells": 4}, "mean_coordination": {"mean": 4.732, "standard_error": 0.035, "cells": 6}, "mean_bond_length_angstrom": {"mean": 1.85, "standard_error": 0.003, "cells": 6}, "formation_energy_ev_per_atom": {"mean": -3.286, "standard_error": 0.005, "cells": 6}, "reuss_lower_bound_on_youngs_modulus_gpa": 135.643, "neighbours": {"Al": {"O": {"number": 4.553, "median_distance_angstrom": 1.806}}, "Hf": {"O": {"number": 6.2, "median_distance_angstrom": 2.114}}, "O": {"Al": {"number": 2.613, "median_distance_angstrom": 1.806}, "Hf": {"number": 0.432, "median_distance_angstrom": 2.114}}}, "spectrum": {"note": "Near and below the gap it includes the defect states that so fast a quench leaves.", "photon_energy_ev": [5.0, 5.5, 6.0, 6.5, 7.0, 7.5, 8.0, 8.5, 9.0], "epsilon_2": [0.0, 0.009, 0.053, 0.166, 0.451, 0.917, 1.372, 1.625, 1.876]}, "notes_on_the_results": {"remarks": ["HSE06's highest filled and lowest empty levels at Γ, which may be a defect's, lie 5.53, 5.12, 5.19, 5.43 eV apart in the cells. It puts the six levels on each side of the gap 1.20 eV further apart, on average, than r²SCAN does.", "Tauc's line is fitted to the cells' mean r²SCAN spectrum of independent electrons, raised by that much, where α is 30,000 to 200,000 cm⁻¹. α first reaches 10,000 cm⁻¹ at 6.15 eV and 100,000 cm⁻¹ at 7.15 eV.", "The cells' own indices are 1.732, 1.707, 1.736, 1.721, and those cells' mean density is 4.016 g/cm³."]}, "run_times": ["melt and quench on the learned potential PET-MAD-S 1.6 (with VASP's single points, to correct its pressure), 6 runs (97 to 102 atoms): 5,951 to 10,733 s each on 4 vCPUs (AMD EPYC).", "r²SCAN+rVV10 relaxation in VASP, 6 runs (97 to 102 atoms): 256 to 595 s each on 16 vCPUs (AMD EPYC).", "r²SCAN response to a field in VASP, 4 runs (97 to 102 atoms): 746 to 1,479 s each on 16 vCPUs (AMD EPYC).", "r²SCAN+rVV10 force constants in VASP, 4 runs (97 to 102 atoms): 405 to 513 s each on 16 vCPUs (AMD EPYC, Intel Xeon).", "r²SCAN+rVV10 elastic constants in VASP, 6 runs (97 to 102 atoms): 623 to 1,101 s each on 16 vCPUs (AMD EPYC, Intel Xeon).", "HSE06 levels in VASP, 4 runs (97 to 102 atoms): 127 to 279 s each on 16 vCPUs (AMD EPYC, Intel Xeon).", "r²SCAN optical spectrum in VASP, 4 runs (97 to 102 atoms): 351 to 728 s each on 16 vCPUs (AMD EPYC, Intel Xeon)."]}